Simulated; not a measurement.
{"formula": "AlF3", "space_group": "P4/nmm", "property": "refractive index and optical absorption", "method": {"name": "r²SCAN by independent particles, moved to HSE06's gap, without excitons, local fields, phonons or spin–orbit coupling", "program": "dft", "known_error": "In our tests on 54 crystals with direct gaps over 1.2 eV, it missed the refractive index measured below the gap by 3% on average, while Abbe numbers were about a quarter too high, and absorption near the edge was often only half the measured."}, "notes": ["The onsets rest on HSE06's gap, which is too narrow in such halides, and leave out excitons, which lower a real edge and so take back part of that error. In our tests on five, that gap lay from 1.5 eV under the measured edge of absorption to 0.3 above it.", "The remaining notes are on the crystal's structure and ground state.", "A real form can lie above another if it is made at high pressure or temperature. DFT can also misrank two forms, as r²SCAN puts rutile above anatase, and hcp Co above bcc.", "The gap of a halide in r²SCAN is typically 25 to 35% too narrow, by our tests."], "structure": {"origin_choice": 2, "cell": {"a": 10.2, "c": 7.188}, "sites": [["Al", "2c", 0.25, 0.25, 0.0907], ["Al", "2c", 0.25, 0.25, 0.5876], ["Al", "4d", 0, 0, 0], ["Al", "8i", 0.25, 0.5864, 0.6715], ["F", "2c", 0.25, 0.25, 0.3378], ["F", "2c", 0.25, 0.25, 0.8412], ["F", "4f", 0.75, 0.25, 0.2448], ["F", "8h", 0.1267, 0.8733, 0.5], ["F", "8i", 0.25, 0.0764, 0.5887], ["F", "8j", 0.1212, 0.1212, 0.0909], ["F", "16k", 0.0516, 0.6225, 0.1629]], "relaxed_in": "r²SCAN", "starting_structure": "a measured one from the Crystallography Open Database"}, "values": {"refractive_index_at_long_wavelengths": 1.34, "electronic_permittivity": 1.81, "refractive_index_at_589_nm": 1.35, "birefringence_at_long_wavelengths": 0.0, "birefringence_at_589_nm": 0.0, "abbe_number": 150, "onset_of_direct_absorption_at_1_per_μm_eV": 10.79, "onset_above_band_gap_eV": 0.76, "onset_of_direct_absorption_at_10_per_μm_eV": 11.28, "direct_absorption_at_589_nm_per_μm": 0, "efficiency_of_an_ideal_solar_cell_0.5_μm_thick_by_direct_absorption_percent": 0.0}, "measured": ["Measured on AlF3 (R-3c): refractive index 1.376.", "Measured on AlF3 (R-3c): refractive index 1.38 (at 589 nm)."], "ground_state": {"method": "r²SCAN", "program": "dft", "energy_above_hull_meV_per_atom": 23, "magnetic_order": "none"}, "notes_on_the_results": {"notes": ["Every transition is moved up by 1.43 eV, which makes the least direct gap 10.03 eV, as in HSE06. That is also its band gap.", "The transition across r²SCAN's least direct gap, at Γ, is forbidden or nearly so: its Kane energy 2|p|²/m is under 0.01 eV. The first transition at that point whose mean Kane energy is 1 eV or more lies 0.77 eV higher.", "Direct absorption that is under 1 per μm, but can still matter in a thick piece, begins at the least direct gap of 10.03 eV.", "The polarisations' onsets lie close together: their spread, from where one reaches 1 per μm to where all do, is 0.01 eV.", "The remaining notes are on the crystal's structure and ground state.", "The crystal lies 23 meV per atom above another structure of this formula, a measured one (COD 1000467) in space group R-3c."]}, "run_times": {"this_property": ["HSE06 single point with band energies (64 atoms, 8 k-points, bands at 2 k-points): 57 s on 32 vCPUs (AMD EPYC).", "r²SCAN single point with independent-particle optics, 2 runs (64 atoms, 24 k-points): 25 s (1 k-point for the optics, 149 empty bands) and 13 min (215 empty bands) on 16 vCPUs (AMD EPYC).", "Together these used 4.2 vCPU-hours."]}}